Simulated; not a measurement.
{"formula": "SrIn2S4", "space_group": "Cmcm", "property": "effective masses", "method": {"name": "r²SCAN without spin–orbit coupling or phonons, as the bare bands' conductivity masses, averaged over each edge's carriers at 300 K", "program": "The DFT code and BoltzTraP2 26.3.1", "known_error": "In our tests against HSE06 with spin–orbit coupling, r²SCAN's mean masses were 8% off for the electrons of 12 semiconductors and 13% off for the holes of nine, which were mostly too light."}, "notes": ["A carrier's mass is the harmonic mean over directions.", "The distance to the next band is the least at one k-point, among the states within 0.1 eV of the edge.", "Coordinates of k are in the reciprocal axes of the conventional cell.", "The remaining notes are on the crystal's structure and ground state.", "The gap in r²SCAN is typically 20 to 30% too narrow, by our tests."], "caution": "Some of these results are doubtful; see the notes after them.", "values": {"electron_mass_mₑ": 0.35, "electron_masses_by_direction_mₑ": {"along c": 0.19, "along a": 0.35, "along b": 1.6}, "electron_density_of_states_mass_mₑ": 0.74, "effective_density_of_conduction_states_at_300_K_per_cm3": 1.6e+19, "conduction_bottom_at": "zone-boundary point k = (0.5, 0.5, 0)", "distance_to_the_next_conduction_band_eV": 1.64, "hole_mass_mₑ": 1.6, "hole_masses_by_direction_mₑ": {"along a": 1.1, "along c": 2.0, "along b": 2.5}, "hole_density_of_states_mass_mₑ": 2.7, "effective_density_of_valence_states_at_300_K_per_cm3": 1.1e+20, "valence_top_at": "Γ", "distance_to_the_next_valence_band_eV": 0.0}, "structure": {"cell": {"a": 3.945, "b": 12.85, "c": 12.597}, "sites": [["Sr", "4c", 0, 0.1058, 0.25], ["In", "8f", 0, 0.3612, 0.0674], ["S", "4a", 0, 0, 0], ["S", "4c", 0, 0.4405, 0.25], ["S", "8f", 0, 0.2743, 0.6126]], "relaxed_in": "r²SCAN", "starting_structure": "a calculated one from the Alexandria database"}, "ground_state": {"method": "r²SCAN", "program": "dft", "energy_above_hull_meV_per_atom": 50, "magnetic_order": "none"}, "notes_on_the_results": {"notes": ["HSE06 puts the valence top near k = (0.22, 0, 0), so the holes' masses may differ from these.", "The remaining notes are on the crystal's structure and ground state.", "The crystal lies 50 meV per atom above another structure of this formula, a measured one (COD 8104369) in space group Fddd."]}, "run_times": {"this_property": ["r²SCAN single point with band energies, 6 runs (14 atoms, 40 k-points): from 9 s (bands at 50 k-points) to 22 s (bands at 320 k-points) on 16 vCPUs (AMD EPYC), summing to 90 s.", "BoltzTraP2, band interpolation and Boltzmann transport (14 atoms, 7 bands, 799 irreducible k-points): 22 s on 4 vCPUs (AMD EPYC).", "Together these used 25 vCPU-minutes."]}}